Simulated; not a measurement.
{"formula": "CsInSe2", "space_group": "C2/c", "property": "electric field gradients and quadrupole couplings", "method": {"name": "r²SCAN+rVV10", "program": "dft", "known_error": "In our tests on 74 crystals, 83 quadrupole couplings of various elements lay typically 10% from the measured ones, and within 25% four times in five, though small ones can be far off."}, "notes": ["The gradients are for atoms at rest. Vzz is the tensor's principal value of largest size. A coupling is the size of eQVzz/h, for the isotope's tabulated quadrupole moment Q (Stone, IAEA, INDC(NDS)-0833, 2021). A site's number counts its element's sites in the structure's order.", "Spin–orbit coupling is left out, which can move the gradients at and beside In. In our tests it moved some heavy elements' by next to nothing, and Bi's in Bi₂Se₃ by over half.", "The remaining notes are on the crystal's structure and ground state.", "The gap in r²SCAN+rVV10 is typically 20 to 30% too narrow, by our tests."], "caution": "Some of these results are doubtful; see the notes after them.", "structure": {"cell": {"a": 11.581, "b": 11.581, "c": 17.05, "beta": 99.72}, "sites": [["Cs", "8f", 0.036, 0.1869, 0.3949], ["Cs", "8f", 0.215, 0.4372, 0.1091], ["In", "8f", 0.1033, 0.1885, 0.6653], ["In", "8f", 0.1454, 0.4373, 0.8344], ["Se", "4e", 0, 0.424, 0.25], ["Se", "4e", 0, 0.95, 0.25], ["Se", "8f", 0.0448, 0.3132, 0.9301], ["Se", "8f", 0.2056, 0.0627, 0.5707], ["Se", "8f", 0.237, 0.1872, 0.2501]], "relaxed_in": "r²SCAN+rVV10", "starting_structure": "a calculated one from the Materials Project"}, "values": {"sites": {"Cs1": {"Vzz_1e21_V_per_m2": 5.83, "asymmetry": 0.81, "isotope": "133Cs", "quadrupole_coupling_size_MHz": 0.484, "highest_NQR_line_MHz": 0.097}, "Cs2": {"Vzz_1e21_V_per_m2": 5.92, "asymmetry": 0.53, "isotope": "133Cs", "quadrupole_coupling_size_MHz": 0.491, "highest_NQR_line_MHz": 0.102}, "In1": {"Vzz_1e21_V_per_m2": 2.39, "asymmetry": 0.38, "Vzz_axis": "at 80° to its shortest bond (to Se)", "isotope": "115In", "quadrupole_coupling_size_MHz": 44.7, "highest_NQR_line_MHz": 7.36}, "In2": {"Vzz_1e21_V_per_m2": 2.46, "asymmetry": 0.39, "Vzz_axis": "at 81° to its shortest bond (to Se)", "isotope": "115In", "quadrupole_coupling_size_MHz": 46.0, "highest_NQR_line_MHz": 7.57}, "Se1": {"Vzz_1e21_V_per_m2": -24.3, "asymmetry": 0.44}, "Se2": {"Vzz_1e21_V_per_m2": -24.3, "asymmetry": 0.44}, "Se3": {"Vzz_1e21_V_per_m2": -23.4, "asymmetry": 0.48}, "Se4": {"Vzz_1e21_V_per_m2": -22.1, "asymmetry": 0.61}, "Se5": {"Vzz_1e21_V_per_m2": -24.3, "asymmetry": 0.44}}}, "ground_state": {"method": "r²SCAN+rVV10", "program": "dft", "energy_above_hull_meV_per_atom": 0, "magnetic_order": "none"}, "notes_on_the_results": {"notes": ["By Löwdin's projections, In1's p orbital along the axis of Vzz holds 0.52 electrons, and the two across it 0.55 each on average; In2's p orbital along the axis of Vzz holds 0.52 electrons, and the two across it 0.55 each on average. These counts move charge from anions to cations, so they compare only between sites with like neighbours, and to about 0.03 electron. In our tests an imbalance of under 0.2 electron followed the gradient poorly.", "Where the asymmetry is near 1, Vzz's sign and axis say little."]}, "run_times": {"this_property": ["r²SCAN+rVV10 single point with electric field gradients (32 atoms, 48 k-points): 64 s on 16 vCPUs (Intel Xeon).", "r²SCAN+rVV10 single point (32 atoms, 48 k-points): 53 s on 16 vCPUs (AMD EPYC).", "Together these used 31 vCPU-minutes."]}}